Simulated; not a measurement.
{"formula": "CaAgAsO4", "space_group": "I-4", "property": "refractive index and optical absorption", "method": {"name": "r²SCAN by independent particles, moved to HSE06's gap, without excitons, local fields, phonons or spin–orbit coupling", "program": "dft", "known_error": "In our tests on 54 crystals with direct gaps over 1.2 eV, it missed the refractive index measured below the gap by 3% on average, while Abbe numbers were about a quarter too high, and absorption near the edge was often only half the measured."}, "notes": ["The onsets share the error of HSE06's gap. In our tests on 80 compounds of Cu or Ag, HSE06 missed the measured gap by 0.35 eV on average, and was usually too narrow.", "The remaining notes are on the crystal's structure and ground state.", "r²SCAN puts Cu's and Ag's filled d levels too high, so such a compound's gap is typically 0.8 to 1.5 eV too narrow, and can close."], "values": {"refractive_index_at_long_wavelengths": 1.67, "electronic_permittivity": 2.78, "refractive_index_at_589_nm": 1.69, "refractive_index_at_589_nm_by_polarisation": {"across c": 1.7, "along c": 1.68}, "birefringence_at_long_wavelengths": 0.023, "birefringence_at_589_nm": 0.023, "abbe_number": 39, "onset_of_direct_absorption_at_1_per_μm_eV": 4.09, "onset_above_band_gap_eV": 0.59, "onset_of_direct_absorption_at_10_per_μm_eV": 6.34, "direct_absorption_at_589_nm_per_μm": 0, "efficiency_of_an_ideal_solar_cell_0.5_μm_thick_by_direct_absorption_percent": 0.1}, "structure": {"cell": {"a": 5.619, "c": 7.868}, "sites": [["Ag", "2a", 0, 0, 0], ["Ca", "2b", 0, 0, 0.5], ["As", "2c", 0, 0.5, 0.25], ["O", "8g", 0.1671, 0.3138, 0.3696]], "relaxed_in": "r²SCAN", "starting_structure": "a calculated one from the Alexandria database"}, "ground_state": {"method": "r²SCAN", "program": "dft", "energy_above_hull_meV_per_atom": 110, "magnetic_order": "none"}, "notes_on_the_results": {"notes": ["Every transition is moved up by 1.32 eV, which makes the least direct gap 3.82 eV, as in HSE06. The band gap in HSE06 is 3.50 eV, and without phonons nothing is absorbed between the two.", "The transition across r²SCAN's least direct gap, at Γ, is weak: its Kane energy 2|p|²/m is 0.22 eV, as a mean over polarisations (0.00 across c and 0.66 along c). The first transition at that point whose mean Kane energy is 1 eV or more lies 2.32 eV higher.", "Some polarisation reaches 1 per μm at 3.84 eV, and at 4.27 eV all of them do, a spread of 0.43 eV. By axis, it is first reached at 4.27 eV across c and 3.84 eV along c.", "Up to 11 eV, the mean ε₂, smoothed by 0.1 eV, has a peak of 3.2 at 8.5 eV.", "The remaining notes are on the crystal's structure and ground state.", "The crystal lies 110 meV per atom above another structure of this formula, one from the Materials Project in space group Cmcm."]}, "run_times": {"this_property": ["HSE06 single point (7 atoms, 4×4×4 k-mesh): 6 s on 16 vCPUs (AMD EPYC).", "r²SCAN single point with independent-particle optics (7 atoms, 5×5×5 k-mesh, 65 bands, k·p interpolation between the k-points): 27 s on 4 vCPUs (AMD EPYC).", "r²SCAN single point with independent-particle optics (7 atoms, 5×5×5 k-mesh, 1 k-point for the optics, 17 empty bands): 10 s on 4 vCPUs (AMD EPYC).", "Together these used 4.1 vCPU-minutes."]}}